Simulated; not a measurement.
{"formula": "K2Te2O7", "space_group": "Imma", "property": "band gap", "method": {"name": "HSE06, without phonons or spin–orbit coupling, but for the values that name the coupling", "program": "dft", "known_error": "In our tests on 150 semiconductors to which it gave 1 to 4 eV, HSE06 missed the measured gap by 0.3 eV on average, and was up to about 1 eV too narrow in ionic ones."}, "notes": ["The change that spin–orbit coupling makes to the gap is from HSE06 made self-consistent with it.", "Coordinates of k are in the reciprocal axes of the conventional cell."], "values": {"band_gap_eV": 2.27, "gap_type": "indirect", "valence_top_at": "zone-boundary point k = (0.5, 0, 0.5)", "conduction_bottom_at": "Γ", "least_direct_gap_eV": 2.45, "least_direct_gap_at": "Γ", "band_gap_with_spin_orbit_eV": 2.28, "least_direct_gap_with_spin_orbit_eV": 2.46}, "structure": {"cell": {"a": 7.431, "b": 10.343, "c": 7.921}, "sites": [["K", "4a", 0, 0, 0], ["K", "4c", 0.25, 0.25, 0.25], ["Te", "4b", 0, 0, 0.5], ["Te", "4d", 0.25, 0.25, 0.75], ["O", "4e", 0, 0.25, 0.8387], ["O", "8h", 0, 0.0816, 0.2993], ["O", "16j", 0.1986, 0.1222, 0.5794]], "relaxed_in": "r²SCAN", "starting_structure": "a calculated one from the Alexandria database"}, "ground_state": {"method": "r²SCAN", "program": "dft", "energy_above_hull_meV_per_atom": 0, "band_gap_eV": 1.21, "band_gap_with_spin_orbit_eV": 1.22, "magnetic_order": "none"}, "run_times": {"this_property": ["HSE06 single point, 2 runs (22 atoms): 23 s (16 k-points) and 58 s (4×4×4 k-mesh) on 16 vCPUs (Intel Xeon).", "HSE06+SOC single point (22 atoms, 16 k-points): 2.2 min on 16 vCPUs (Intel Xeon).", "Together these used 57 vCPU-minutes."]}}